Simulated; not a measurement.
{"formula": "Bi12SiO20", "space_group": "I23", "property": "band gap under pressure", "method": {"name": "r²SCAN, from cells of slightly less and more volume with the shape and atoms relaxed, at 0 K", "program": "dft", "known_error": "In our tests of r²SCAN on nine mostly stiff crystals without moments, the gap's dE/d ln V was on average 1.0 eV from the measured one and its dE/dP 7 meV per GPa, though a soft crystal's error per GPa can be many times that."}, "notes": ["The slopes leave out spin–orbit coupling, which can change them.", "The remaining notes are on the crystal's structure and ground state.", "A crystal with this formula and space group has been made, but this one began from another, predicted structure, and needn't have the same arrangement of atoms.", "With spin–orbit coupling a gap in r²SCAN is usually too narrow, so it needn't be nearer the real one than the gap without."], "caution": "The crystal's structure or ground state is in some doubt; see the notes after the results.", "values": {"gap_slope_with_pressure_meV_per_GPa": 23.7, "gap_slope_with_log_volume_eV": -1.27, "least_direct_gap_slope_with_log_volume_eV": -1.53, "hydrostatic_bulk_modulus_GPa": 53.7}, "measured": ["Measured: bulk modulus 63 GPa (powder, synchrotron X-ray diffraction under pressure)."], "structure": {"cell": {"a": 10.3}, "sites": [["Bi", "24f", 0.05, 0.1791, 0.3258], ["Si", "2a", 0, 0, 0], ["O", "8c", 0.092, 0.092, 0.092], ["O", "8c", 0.2388, 0.2388, 0.2388], ["O", "24f", 0.0081, 0.3665, 0.2525]], "relaxed_in": "r²SCAN", "starting_structure": "a calculated one from the Open Quantum Materials Database"}, "ground_state": {"method": "r²SCAN", "program": "dft", "energy_above_hull_meV_per_atom": 16, "band_gap_eV": 3.19, "band_gap_with_spin_orbit_eV": 2.68, "magnetic_order": "none"}, "notes_on_the_results": {"notes": ["With 2% less and more volume (steps of 0.02 in ln V), and the shape and atoms relaxed, the pressure changes by +1.12 and −1.03 GPa, which is a bulk modulus of 53.7 GPa.", "The r²SCAN gap changes by +23 meV when squeezed and by −28 meV when stretched, so dE/d ln V is −1.27 eV and dE/dP is 23.7 meV per GPa.", "The least direct gap changes by +28 meV when squeezed and by −34 meV when stretched, so its dE/d ln V is −1.53 eV and its dE/dP is 28.5 meV per GPa.", "The remaining notes are on the crystal's structure and ground state.", "The crystal lies 16 meV per atom above another structure of this formula, a measured one (COD 1533225) in space group I23 too but with its atoms arranged differently.", "The ground state's band edges weren't searched for again with spin–orbit coupling, so its gap with that may be too wide.", "Without spin–orbit coupling, a wide gap in r²SCAN of an oxide of Bi is typically within about 10% of the measured edge of absorption."]}, "run_times": {"this_property": ["r²SCAN relaxation in a fixed cell, 3 runs (33 atoms, 5×5×5 k-mesh): from 22 s (1 step) to 74 s (6 steps) on 16 vCPUs (AMD EPYC), summing to 2.6 min.", "r²SCAN single point with band energies, 3 runs (33 atoms, 3×3×3 k-mesh, bands at 11 k-points): 14 to 16 s each on 16 vCPUs (AMD EPYC), summing to 45 s.", "Together these used 54 vCPU-minutes."]}}